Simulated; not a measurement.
{"series": "The ions of CoL2 (L neutral), in the gas", "what_changes": "the ligand L", "about": "These values are gathered from the members' own records, and the series may have further members that aren't given here. A pair of members is compared in the methods that have both. The methods disagree on it if two put it in opposite orders, each by more than any stated margin, and it's otherwise too close to tell if one is within that margin. Signs are counted likewise. A percentage is null where the mean size is within the margin. Agreement between methods doesn't show that they're right.", "quantities": [{"quantity": "the vertical ionisation energy, in eV", "methods_and_checks": ["Single points in PySCF, in a triple-zeta basis with diffuse functions (quadruple zeta for CCSD(T)), on ωB97X-D3(BJ) structures, with a shared spin–orbit shift and, unless the value is vertical, zero-point energy. A member may never have been made. The check that follows covers only the members that are marked as within it. On 24 measured vertical ionisation energies of transition metals' compounds (d⁰ and d¹⁰ halides and oxides, metallocenes and two carbonyls), ωB97M-V is off by a mean of 0.22 eV (2.3%), which passes the limit of 5% that was set beforehand, as do its trends."], "members": [{"member": "Co(C2H4)2 (L = C2H4, ethylene)", "note": "The double hybrid lies 0.87 eV outside the other functionals' range for this value. Either side may be wrong, as where one determinant describes a species badly. In ωB97M-V, Co(C2H4)2 is a mixture of spins (⟨S²⟩ is 0.93, against 0.75 for a pure doublet), and no energy is corrected for that.", "ωB97M-V": 6.11, "PBE0-D3(BJ)": 6.1, "r²SCAN-D4": 6.35, "B2GP-PLYP-D3(BJ)": 5.23, "CCSD(T)": 6.33}, {"member": "Co(CO)2 (L = CO, carbonyl)", "note": "It's within the check. CCSD(T) is unsure, since its triples move it by 0.77 eV for this value. In the reference determinant of B2GP-PLYP-D3(BJ), Co(CO)2 is a mixture of spins (⟨S²⟩ is 0.92, against 0.75 for a pure doublet), which makes B2GP-PLYP-D3(BJ) less sure.", "ωB97M-V": 6.95, "PBE0-D3(BJ)": 7.03, "r²SCAN-D4": 7.37, "B2GP-PLYP-D3(BJ)": 7.9, "CCSD(T)": 7.28}, {"member": "Co(PF3)2 (L = PF3, trifluorophosphine)", "note": "The double hybrid lies 0.60 eV outside the other functionals' range for this value. Either side may be wrong, as where one determinant describes a species badly. In the reference determinant of B2GP-PLYP-D3(BJ), Co(PF3)2 is a mixture of spins (⟨S²⟩ is 1.59, against 0.75 for a pure doublet), which makes B2GP-PLYP-D3(BJ) less sure. Its own record has more doubts.", "ωB97M-V": 7.39, "PBE0-D3(BJ)": 7.39, "r²SCAN-D4": 7.64, "B2GP-PLYP-D3(BJ)": 6.78}, {"member": "Co(tBu-dad)2 (L = tBu-dad, 1,4-di-tert-butyl-1,4-diazabutadiene)", "note": "In ωB97M-V, Co(tBu-dad)2⁺ at the neutral's structure is a mixture of spins (⟨S²⟩ is 2.83, against 2.00 for a pure triplet), and no energy is corrected for that. In ωB97M-V, Co(tBu-dad)2 is a mixture of spins (⟨S²⟩ is 2.47, against 0.75 for a pure doublet), and no energy is corrected for that.", "ωB97M-V": 5.74, "PBE0-D3(BJ)": 5.67, "r²SCAN-D4": 5.56, "B2GP-PLYP-D3(BJ)": 5.59}], "agreement": {"margin": 0.05, "all methods": {"on_each_member's_sign": {"agree": 4, "disagree": 0}, "on_each_pair's_order": {"agree": 4, "disagree": 2}}, "PBE0-D3(BJ) against ωB97M-V": {"on_each_member's_sign": {"agree": 4, "disagree": 0}, "on_each_pair's_order": {"agree": 6, "disagree": 0}, "mean_difference": 0.0, "mean_absolute_difference_as_percent_of_the_mean_size": 0.6, "mean_absolute_difference_in_changes_between_members_as_percent_of_their_mean_size": 7.9}, "r²SCAN-D4 against ωB97M-V": {"on_each_member's_sign": {"agree": 4, "disagree": 0}, "on_each_pair's_order": {"agree": 6, "disagree": 0}, "mean_difference": 0.182, "mean_absolute_difference_as_percent_of_the_mean_size": 4.2, "mean_absolute_difference_in_changes_between_members_as_percent_of_their_mean_size": 31.3}, "B2GP-PLYP-D3(BJ) against ωB97M-V": {"on_each_member's_sign": {"agree": 4, "disagree": 0}, "on_each_pair's_order": {"agree": 4, "disagree": 2}, "mean_difference": -0.172, "mean_absolute_difference_as_percent_of_the_mean_size": 9.9, "mean_absolute_difference_in_changes_between_members_as_percent_of_their_mean_size": 102.8}, "CCSD(T) against ωB97M-V": {"on_each_member's_sign": {"agree": 2, "disagree": 0}, "on_each_pair's_order": {"agree": 1, "disagree": 0}, "mean_difference": 0.275, "mean_absolute_difference_as_percent_of_the_mean_size": 4.2, "mean_absolute_difference_in_changes_between_members_as_percent_of_their_mean_size": 13.1}}}, {"quantity": "the adiabatic ionisation energy, in eV", "methods_and_checks": ["Single points in PySCF, in a triple-zeta basis with diffuse functions (quadruple zeta for CCSD(T)), on ωB97X-D3(BJ) structures, with a shared spin–orbit shift and, unless the value is vertical, zero-point energy. A member may never have been made. Each ion has the lowest form that any start reached. Other isomers weren't searched for, and may lie lower. The check that follows covers only the members that are marked as within it. On 23 measured adiabatic ionisation energies of transition metals' compounds (small oxides, carbonyls, Cp compounds and three monofluorides), ωB97M-V is off by a mean of 0.22 eV (2.9%), which passes the limit of 5% that was set beforehand, as do its trends."], "members": [{"member": "Co(C2H4)2 (L = C2H4, ethylene)", "note": "The double hybrid lies 0.80 eV outside the other functionals' range for this value. Either side may be wrong, as where one determinant describes a species badly. In ωB97M-V, Co(C2H4)2 is a mixture of spins (⟨S²⟩ is 0.93, against 0.75 for a pure doublet), and no energy is corrected for that.", "ωB97M-V": 5.86, "PBE0-D3(BJ)": 5.93, "r²SCAN-D4": 6.3, "B2GP-PLYP-D3(BJ)": 5.06, "CCSD(T)": 6.2}, {"member": "Co(CO)2 (L = CO, carbonyl)", "note": "It's within the check. ωB97M-V is 0.50 eV from CCSD(T) for this value, so the main value is unsure. CCSD(T) is unsure, since its triples move it by 0.90 eV for this value. Its own record has more doubts.", "ωB97M-V": 6.65, "PBE0-D3(BJ)": 6.86, "r²SCAN-D4": 7.34, "B2GP-PLYP-D3(BJ)": 7.75, "CCSD(T)": 7.15}, {"member": "Co(PF3)2 (L = PF3, trifluorophosphine)", "note": "The double hybrid lies 0.61 eV outside the other functionals' range for this value. Either side may be wrong, as where one determinant describes a species badly. In the reference determinant of B2GP-PLYP-D3(BJ), Co(PF3)2 is a mixture of spins (⟨S²⟩ is 1.59, against 0.75 for a pure doublet), which makes B2GP-PLYP-D3(BJ) less sure. Its own record has more doubts.", "ωB97M-V": 6.48, "PBE0-D3(BJ)": 6.49, "r²SCAN-D4": 6.9, "B2GP-PLYP-D3(BJ)": 5.87}, {"member": "Co(tBu-dad)2 (L = tBu-dad, 1,4-di-tert-butyl-1,4-diazabutadiene)", "note": "In ωB97M-V, Co(tBu-dad)2 is a mixture of spins (⟨S²⟩ is 2.47, against 0.75 for a pure doublet), and no energy is corrected for that. In ωB97M-V, Co(tBu-dad)2⁺ is a mixture of spins (⟨S²⟩ is 2.83, against 2.00 for a pure triplet), and no energy is corrected for that.", "ωB97M-V": 5.41, "PBE0-D3(BJ)": 5.49, "r²SCAN-D4": 5.61, "B2GP-PLYP-D3(BJ)": 5.34}], "agreement": {"margin": 0.05, "all methods": {"on_each_member's_sign": {"agree": 4, "disagree": 0}, "on_each_pair's_order": {"agree": 5, "disagree": 1}}, "PBE0-D3(BJ) against ωB97M-V": {"on_each_member's_sign": {"agree": 4, "disagree": 0}, "on_each_pair's_order": {"agree": 6, "disagree": 0}, "mean_difference": 0.0925, "mean_absolute_difference_as_percent_of_the_mean_size": 1.5, "mean_absolute_difference_in_changes_between_members_as_percent_of_their_mean_size": 14.1}, "r²SCAN-D4 against ωB97M-V": {"on_each_member's_sign": {"agree": 4, "disagree": 0}, "on_each_pair's_order": {"agree": 6, "disagree": 0}, "mean_difference": 0.437, "mean_absolute_difference_as_percent_of_the_mean_size": 7.2, "mean_absolute_difference_in_changes_between_members_as_percent_of_their_mean_size": 34.3}, "B2GP-PLYP-D3(BJ) against ωB97M-V": {"on_each_member's_sign": {"agree": 4, "disagree": 0}, "on_each_pair's_order": {"agree": 5, "disagree": 1}, "mean_difference": -0.095, "mean_absolute_difference_as_percent_of_the_mean_size": 10.6, "mean_absolute_difference_in_changes_between_members_as_percent_of_their_mean_size": 143.8}, "CCSD(T) against ωB97M-V": {"on_each_member's_sign": {"agree": 2, "disagree": 0}, "on_each_pair's_order": {"agree": 1, "disagree": 0}, "mean_difference": 0.42, "mean_absolute_difference_as_percent_of_the_mean_size": 6.7, "mean_absolute_difference_in_changes_between_members_as_percent_of_their_mean_size": 20.3}}}, {"quantity": "the adiabatic electron affinity, in eV", "methods_and_checks": ["Single points in PySCF, in a triple-zeta basis with diffuse functions (quadruple zeta for CCSD(T)), on ωB97X-D3(BJ) structures, with a shared spin–orbit shift and, unless the value is vertical, zero-point energy. A member may never have been made. Each ion has the lowest form that any start reached. Other isomers weren't searched for, and may lie lower. The check that follows covers only the members that are marked as within it. On 36 measured adiabatic electron affinities of transition metals' compounds (mostly oxides and carbonyls, with only two halides), ωB97M-V is off by a mean of 0.20 eV (9.8%), which passes the limit of 12% that was set beforehand, as do its trends."], "members": [{"member": "Co(C2H4)2 (L = C2H4, ethylene)", "note": "In ωB97M-V, Co(C2H4)2 is a mixture of spins (⟨S²⟩ is 0.93, against 0.75 for a pure doublet), and no energy is corrected for that. In the reference determinant of B2GP-PLYP-D3(BJ), Co(C2H4)2⁻ is a mixture of spins (⟨S²⟩ is 2.34, against 2.00 for a pure triplet), which makes B2GP-PLYP-D3(BJ) less sure.", "ωB97M-V": 0.26, "PBE0-D3(BJ)": 0.38, "r²SCAN-D4": 0.36, "B2GP-PLYP-D3(BJ)": 0.74, "CCSD(T)": 0.33}, {"member": "Co(CO)2 (L = CO, carbonyl)", "note": "The methods disagree on the spin of Co(CO)2⁻: the triplet is lower in B2GP-PLYP-D3(BJ), by up to 0.11 eV. The relaxed Co(CO)2⁻ is taken as the singlet in every method. The double hybrid lies 1.15 eV outside the other functionals' range for this value. Either side may be wrong, as where one determinant describes a species badly. Its own record has more doubts.", "ωB97M-V": 0.69, "PBE0-D3(BJ)": 0.88, "r²SCAN-D4": 1.04, "B2GP-PLYP-D3(BJ)": -0.46, "CCSD(T)": 0.63}, {"member": "Co(PF3)2 (L = PF3, trifluorophosphine)", "note": "The methods disagree on the spin of Co(PF3)2⁻: the triplet is lower in B2GP-PLYP-D3(BJ), by up to 0.95 eV. The relaxed Co(PF3)2⁻ is taken as the singlet in every method. In B2GP-PLYP-D3(BJ) the adiabatic affinity is above the vertical detachment energy, by up to 0.30 eV in electronic energy, which a method's own lowest structures and states couldn't give. These are single points on ωB97X-D3(BJ)'s, so at least one of the two values is poor there. Its own record has more doubts.", "ωB97M-V": 1.11, "PBE0-D3(BJ)": 1.19, "r²SCAN-D4": 1.69, "B2GP-PLYP-D3(BJ)": 1.74}, {"member": "Co(tBu-dad)2 (L = tBu-dad, 1,4-di-tert-butyl-1,4-diazabutadiene)", "note": "In ωB97M-V, Co(tBu-dad)2 is a mixture of spins (⟨S²⟩ is 2.47, against 0.75 for a pure doublet), and no energy is corrected for that. In ωB97M-V, Co(tBu-dad)2⁻ is a mixture of spins (⟨S²⟩ is 2.87, against 2.00 for a pure triplet), and no energy is corrected for that.", "ωB97M-V": 0.68, "PBE0-D3(BJ)": 0.63, "r²SCAN-D4": 0.7, "B2GP-PLYP-D3(BJ)": 0.7}], "agreement": {"margin": 0.05, "all methods": {"on_each_member's_sign": {"agree": 3, "disagree": 1}, "on_each_pair's_order": {"agree": 3, "disagree": 2, "too_close_to_tell": 1}}, "PBE0-D3(BJ) against ωB97M-V": {"on_each_member's_sign": {"agree": 4, "disagree": 0}, "on_each_pair's_order": {"agree": 5, "disagree": 0, "too_close_to_tell": 1}, "mean_difference": 0.085, "mean_absolute_difference_as_percent_of_the_mean_size": 16.1, "mean_absolute_difference_in_changes_between_members_as_percent_of_their_mean_size": 29.7}, "r²SCAN-D4 against ωB97M-V": {"on_each_member's_sign": {"agree": 4, "disagree": 0}, "on_each_pair's_order": {"agree": 5, "disagree": 0, "too_close_to_tell": 1}, "mean_difference": 0.262, "mean_absolute_difference_as_percent_of_the_mean_size": 38.3, "mean_absolute_difference_in_changes_between_members_as_percent_of_their_mean_size": 75.4}, "B2GP-PLYP-D3(BJ) against ωB97M-V": {"on_each_member's_sign": {"agree": 3, "disagree": 1}, "on_each_pair's_order": {"agree": 3, "disagree": 1, "too_close_to_tell": 2}, "mean_difference": -0.005, "mean_absolute_difference_as_percent_of_the_mean_size": 83.2, "mean_absolute_difference_in_changes_between_members_as_percent_of_their_mean_size": 226.6}, "CCSD(T) against ωB97M-V": {"on_each_member's_sign": {"agree": 2, "disagree": 0}, "on_each_pair's_order": {"agree": 1, "disagree": 0}, "mean_difference": 0.005, "mean_absolute_difference_as_percent_of_the_mean_size": 13.7, "mean_absolute_difference_in_changes_between_members_as_percent_of_their_mean_size": 30.2}}}, {"quantity": "the peak of the total cross section for ionisation by electrons, in Å²", "methods_and_checks": ["The binary-encounter-Bethe (BEB) model, on PySCF's Hartree–Fock orbitals with its threshold moved to DFT's ionisation energy, or on G₀W₀'s levels from ωB97X-D3(BJ). Both have core potentials beyond Ne. On 1 measured peak cross section of a transition metal's compound, BEB on Hartree–Fock's levels is off by 0.30 Å² (2.0%), but that is too few to judge."], "members": [{"member": "Co(C2H4)2 (L = C2H4, ethylene)", "note": "In ωB97M-V, Co(C2H4)2 is a mixture of spins (⟨S²⟩ is 0.93, against 0.75 for a pure doublet), and no energy is corrected for that.", "BEB on Hartree–Fock's levels": 13.8, "BEB on G₀W₀'s levels": 16.4}, {"member": "Co(CO)2 (L = CO, carbonyl)", "note": "In the reference determinant of B2GP-PLYP-D3(BJ), Co(CO)2 is a mixture of spins (⟨S²⟩ is 0.92, against 0.75 for a pure doublet), which makes B2GP-PLYP-D3(BJ) less sure.", "BEB on Hartree–Fock's levels": 8.11, "BEB on G₀W₀'s levels": 10.9}, {"member": "Co(PF3)2 (L = PF3, trifluorophosphine)", "note": "In the reference determinant of B2GP-PLYP-D3(BJ), Co(PF3)2 is a mixture of spins (⟨S²⟩ is 1.59, against 0.75 for a pure doublet), which makes B2GP-PLYP-D3(BJ) less sure. In B2GP-PLYP-D3(BJ), Co(PF3)2 slid away from the electronic state that it started in.", "BEB on Hartree–Fock's levels": 13.5, "BEB on G₀W₀'s levels": 16.9}, {"member": "Co(tBu-dad)2 (L = tBu-dad, 1,4-di-tert-butyl-1,4-diazabutadiene)", "note": "In ωB97M-V, Co(tBu-dad)2 is a mixture of spins (⟨S²⟩ is 2.47, against 0.75 for a pure doublet), and no energy is corrected for that.", "BEB on Hartree–Fock's levels": 60.2}], "agreement": {"BEB on G₀W₀'s levels against BEB on Hartree–Fock's levels": {"on_each_member's_sign": {"agree": 3, "disagree": 0}, "on_each_pair's_order": {"agree": 2, "disagree": 1}, "mean_difference": 2.93, "mean_absolute_difference_as_percent_of_the_mean_size": 24.8, "mean_absolute_difference_in_changes_between_members_as_percent_of_their_mean_size": 14.1}}}, {"quantity": "the mean static electronic polarisability, in Å³", "methods_and_checks": ["ωB97M-V without its VV10 term, in PySCF, with all electrons in x2c-TZVPPall and diffuse functions. The polarisability is the electronic part alone, from the dipole in small static fields. The check that follows covers only the members that are marked as within it. On 16 measured polarisabilities (of hydrides, halides, three metallocenes and OsO4), ωB97M-V is off by a mean of 0.31 Å³ (3.6%), which passes the limit of 6% that was set beforehand, as do its trends."], "members": [{"member": "Co(C2H4)2 (L = C2H4, ethylene)", "note": "In ωB97M-V, Co(C2H4)2 is a mixture of spins (⟨S²⟩ is 0.93, against 0.75 for a pure doublet), and no energy is corrected for that.", "ωB97M-V": 13.3}, {"member": "Co(CO)2 (L = CO, carbonyl)", "note": "In the reference determinant of B2GP-PLYP-D3(BJ), Co(CO)2 is a mixture of spins (⟨S²⟩ is 0.92, against 0.75 for a pure doublet), which makes B2GP-PLYP-D3(BJ) less sure.", "ωB97M-V": 11.1}, {"member": "Co(PF3)2 (L = PF3, trifluorophosphine)", "note": "In the reference determinant of B2GP-PLYP-D3(BJ), Co(PF3)2 is a mixture of spins (⟨S²⟩ is 1.59, against 0.75 for a pure doublet), which makes B2GP-PLYP-D3(BJ) less sure. In B2GP-PLYP-D3(BJ), Co(PF3)2 slid away from the electronic state that it started in.", "ωB97M-V": 13.1}, {"member": "Co(tBu-dad)2 (L = tBu-dad, 1,4-di-tert-butyl-1,4-diazabutadiene)", "note": "In ωB97M-V, Co(tBu-dad)2 is a mixture of spins (⟨S²⟩ is 2.47, against 0.75 for a pure doublet), and no energy is corrected for that.", "ωB97M-V": 46.0}]}]}